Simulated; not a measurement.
{"formula": "LaZn11Ge", "space_group": "C2/m", "property": "Bader charges", "method": {"name": "r²SCAN, with Bader's analysis of the density", "program": "our DFT code", "known_error": "In our tests on over 100 crystals, our DFT code's and VASP's mean charges of an element differed by 0.01 e in the median, and by about 0.3 e at most, in perchlorates, where our DFT code's match a calculation with all the electrons."}, "notes": ["Sites are numbered by element in the order of the structure's list, and are given only where an element's atoms differ by 0.05 e or more.", "A Bader charge is not an oxidation state: in a salt it's usually smaller, and in an alloy it also counts how the atoms share the space.", "Our own script averages the atoms' charges, and gives any maximum of the density on a bond between two like atoms of a non-metal or metalloid to those atoms.", "Electrons between the atoms, as in an electride, count as an atom's unless the density has a maximum there."], "values": {"mean_charges_e": {"La": 1.37, "Zn": -0.07, "Ge": -0.59}, "charges_of_unlike_sites_e": {"Zn1": -0.08, "Zn2": -0.13, "Zn3": -0.09, "Zn4": -0.02}, "mean_basin_volumes_Å3": {"La": 22.1, "Zn": 15.3, "Ge": 19.9}}, "structure": {"cell": {"a": 5.346, "b": 12.625, "c": 6.743, "beta": 112.61}, "sites": [["La", "2a", 0, 0, 0], ["Zn", "2d", 0, 0.5, 0.5], ["Zn", "4e", 0.25, 0.25, 0], ["Zn", "8j", 0.1031, 0.3872, 0.2196], ["Zn", "8j", 0.2085, 0.1819, 0.3565], ["Ge", "2c", 0, 0, 0.5]], "relaxed_in": "r²SCAN", "starting_structure": "a calculated one from the Alexandria database"}, "ground_state": {"method": "r²SCAN", "program": "our DFT code", "energy_above_hull_meV_per_atom": 96, "magnetic_order": "none"}, "run_times": {"this_property": ["Our DFT code, r²SCAN single point with Bader charges (13 atoms, 450 k-points): 27 s on 16 vCPUs (AMD EPYC)."]}}